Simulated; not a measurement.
{"material": "amorphous Ti₇₇Ba₂₃ oxide", "family": "optical oxide films and glasses", "design": {"base": "Ti", "second": "Ba", "second_percent": 23, "third": null, "third_percent": 0, "fourth": null, "fourth_percent": 0}, "nominal_atomic_percent": {"Ba": 8.3, "O": 63.9, "Ti": 27.8}, "method": "The learned potential PET-MAD-S 1.6 cooled 6 melts of about 101 atoms (starting temperature 3200 to 3800 K) at 71 to 83 K/ps, with its pressure corrected to DFT's, to 45% of their starting temperature, and then to 300 K in a few ps. r²SCAN+rVV10 then relaxed each glass's atoms and volume at 0 K. Springs kept the hot anions from pairing. So fast a quench leaves more disorder than a real glass has, and the composition may really crystallise or unmix. VASP then calculated the cells in r²SCAN+rVV10 at one k-point, without spin. A cell counts as relaxed if no force is over 0.15 eV/Å. A learned potential proposes how the ions follow a strain or a field, and directions in which it slides are pinned. That can leave one cell's modulus a fifth too high. The moduli are Voigt's averages, an upper bound. Neighbours are counted within 1.32 times the cation's usual distance to its three nearest anions, and their means are over the cations. The mean bond length averages each kind of bond's median. The formation energy is from the elements' crystals and molecules, whose runs had their own cutoff and k-meshes, with no correction. The electrons' responses are plain r²SCAN's. The spectrum is of independent electrons on a finer mesh, with the empty bands raised by HSE06's shift. Tauc's line is fitted where α is 30,000 to 200,000 per cm, and no gap is given where it ends well below the cells' lowest transitions. The index is at 633 nm, from ε∞ in a finite field, with that spectrum's dispersion.", "check_against_measurements": {"summary": "Against measurements on dense films and bulk glasses of oxides and oxynitrides, this method's mean error, and its root-mean-square error in a change, were: density 1% low and 5% (45 cases); Young's modulus 18% low and 21% (29 cases); index 1% high and 3% (34 cases); dielectric constant κ 3% low and 37% (76 cases); Tauc gap 13% low and 23% (31 cases, and 1 with no value). Over amorphous materials of all sorts, they were 1% high and 2% for 50 bond lengths, and 1% high and 13% for 53 coordination numbers. No formation energy or thermal conductivity was compared.", "properties": {"density": {"bar": "met", "least_change_taken_as_resolved": "12%"}, "Young's modulus": {"bar": "missed, with an error in a change of 21% (23% among films), against a bar of 11% and 64% for predicting no change", "least_change_taken_as_resolved": "26%"}, "refractive index": {"bar": "missed, with an error in a change of 4.1% among films, against a bar of 3.5% and 19% for predicting no change", "least_change_taken_as_resolved": "7%"}, "dielectric constant κ": {"bar": "missed, with an error in a change of 37% (45% among films), against a bar of 15% and 90% for predicting no change", "least_change_taken_as_resolved": "57%"}, "Tauc gap": {"bar": "missed, with an error in a change of 23%, against a bar of 9% and 39% for predicting no change", "least_change_taken_as_resolved": "26%"}, "mean bond length": {"bar": "missed, with an error in a change of 2.7% among films, against a bar of 2% and 22% for predicting no change", "least_change_taken_as_resolved": "4%"}, "mean coordination number": {"bar": "missed, with an error in a change of 13% (15% among films), against a bar of 10% and 69% for predicting no change", "least_change_taken_as_resolved": "17%"}}}, "density_g_per_cm3": {"mean": 4.319, "standard_error": 0.012, "cells": 6}, "youngs_modulus_gpa": {"mean": 89.847, "standard_error": 3.851, "cells": 6}, "refractive_index": {"mean": 2.184, "standard_error": 0.007, "cells": 4}, "static_dielectric_constant": {"mean": 23.208, "standard_error": 0.557, "cells": 4}, "tauc_gap_ev": {"mean": 4.33, "standard_error": 0.02, "cells": 4}, "mean_coordination": {"mean": 6.234, "standard_error": 0.019, "cells": 6}, "mean_bond_length_angstrom": {"mean": 2.218, "standard_error": 0.006, "cells": 6}, "formation_energy_ev_per_atom": {"mean": -3.362, "standard_error": 0.005, "cells": 6}, "reuss_lower_bound_on_youngs_modulus_gpa": 81.498, "neighbours": {"Ba": {"O": {"number": 9.1, "median_distance_angstrom": 2.803}}, "O": {"Ba": {"number": 1.179, "median_distance_angstrom": 2.803}, "Ti": {"number": 2.342, "median_distance_angstrom": 1.924}}, "Ti": {"O": {"number": 5.381, "median_distance_angstrom": 1.924}}}, "spectrum": {"note": "Near and below the gap it includes the defect states that so fast a quench leaves.", "photon_energy_ev": [3.3, 3.8, 4.3, 4.8, 5.3, 5.8, 6.3, 6.8, 7.3], "epsilon_2": [0.0, 0.0, 0.015, 1.032, 3.517, 5.261, 5.599, 5.18, 4.863]}, "notes_on_the_results": {"remarks": ["HSE06's highest filled and lowest empty levels at Γ, which may be a defect's, lie 4.04, 4.41, 4.44, 4.36 eV apart in the cells. It puts the six levels on each side of the gap 1.19 eV further apart, on average, than r²SCAN does.", "Tauc's line is fitted to the cells' mean r²SCAN spectrum of independent electrons, raised by that much, where α is 30,000 to 200,000 cm⁻¹. α first reaches 10,000 cm⁻¹ at 4.50 eV and 100,000 cm⁻¹ at 4.85 eV.", "The cells' own indices are 2.200, 2.166, 2.179, 2.191, and those cells' mean density is 4.324 g/cm³."]}, "run_times": ["melt and quench on the learned potential PET-MAD-S 1.6 (with VASP's single points, to correct its pressure), 6 runs (100 to 102 atoms): 5,471 to 10,446 s each on 4 vCPUs (AMD EPYC, Intel Xeon).", "r²SCAN+rVV10 relaxation in VASP, 6 runs (100 to 102 atoms): 518 to 841 s each on 16 vCPUs (AMD EPYC, Intel Xeon).", "r²SCAN response to a field in VASP, 4 runs (100 to 102 atoms): 1,205 to 2,543 s each on 16 vCPUs (AMD EPYC, Intel Xeon).", "r²SCAN+rVV10 force constants in VASP, 4 runs (100 to 102 atoms): 703 to 1,462 s each on 16 vCPUs (AMD EPYC, Intel Xeon).", "r²SCAN+rVV10 elastic constants in VASP, 6 runs (100 to 102 atoms): 1,264 to 3,909 s each on 16 vCPUs (AMD EPYC, Intel Xeon).", "HSE06 levels in VASP, 4 runs (100 to 102 atoms): 213 to 497 s each on 16 vCPUs (AMD EPYC, Intel Xeon).", "r²SCAN optical spectrum in VASP, 4 runs (100 to 102 atoms): 766 to 1,195 s each on 16 vCPUs (AMD EPYC, Intel Xeon)."]}